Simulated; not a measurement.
{"formula": "Sr2YFe2GaO7", "space_group": "Cc", "property": "orbital make-up of the electronic states", "method": {"name": "r²SCAN+U (U = 2.5 eV on Fe), with Löwdin's projections of the states", "program": "our DFT code", "known_error": "In our tests on eleven compounds of Cr to Ni, VASP's U, which acts on other orbitals than our DFT code's, gave the d states 1 to 9 points more of the valence edge, in one made the lowest empty state another band's, and moved the d states' centre up by up to 0.4 eV and the anion's p down by up to 0.6 in the five where those were compared, while another choice of orbitals often changes a share by 10 to 60% of itself."}, "notes": ["Our DFT code projects the states on free atoms' orbitals, made orthogonal by Löwdin's method, and our own script averages over energy, so counts and shares are approximate.", "A shell's centre is the mean energy of the middle 80% of its filled states, over all its element's atoms, and its marks are the means around their 10% and 90% points. Its count includes its share of the bonds, so a formally empty shell has one too.", "What a shell has below the lowest energy that is counted, as in the 2s bands of N, O and F, is left out, so its count can be short.", "Energies are from the valence-band top, and states are counted down to −12 eV, or −17 for Ga 4s. A shell may have gaps between its marks, so its centre is a mean and needn't be a level. Weight in a distant band can pull a mark far out, and the centre too.", "The U lowers the filled states of the shell that it acts on and raises the empty ones, so these figures depend on its size.", "The shares of the highest filled and the lowest empty state are means over any states that are degenerate with them. Those within 0.3 eV can differ, since a flatter band nearby can outweigh that state.", "The empty d shell of Sr is projected on for the shares, and not for the counts.", "The d shells of Sr and Y are wide enough to take in part of the neighbours' states, so their weight in the filled states can be too high.", "The remaining notes are on the crystal's structure and ground state.", "In our tests on oxides, the gap in r²SCAN with a U missed measured ones by 0.5 eV on average, and was about as often too wide as too narrow.", "r²SCAN+U can choose the wrong magnetic order, or give one to a crystal that really has none."], "caution": "Some of these results are doubtful; see the notes after them.", "structure": {"cell": {"a": 22.639, "b": 5.846, "c": 5.566, "beta": 101.95}, "sites": [["Sr", "4a", 0, 0.2157, 0], ["Sr", "4a", 0.1926, 0.2241, 0.1622], ["Y", "4a", 0.3453, 0.2898, 0.3293], ["Fe", "4a", 0.2658, 0.2416, 0.7376], ["Fe", "4a", 0.4265, 0.224, 0.933], ["Ga", "4a", 0.0956, 0.3244, 0.5621], ["O", "4a", 0.0232, 0.189, 0.5641], ["O", "4a", 0.0959, 0.3953, 0.2305], ["O", "4a", 0.1678, 0.1876, 0.6875], ["O", "4a", 0.2788, 0.4519, 0.0165], ["O", "4a", 0.2801, 0.0577, 0.4656], ["O", "4a", 0.4086, 0.4404, 0.6599], ["O", "4a", 0.4174, 0.0665, 0.2325]], "relaxed_in": "r²SCAN+U (U = 2.5 eV on Fe)", "starting_structure": "a calculated one from the Materials Project"}, "values": {"filled_shells": {"Y 4d": {"electrons_per_atom": 1.2, "centre_eV": -4.0, "lower_mark_eV": -5.8, "upper_mark_eV": -2.2}, "Fe 3d": {"electrons_per_atom": 6.2, "centre_eV": -3.51, "lower_mark_eV": -5.8, "upper_mark_eV": -0.4}, "Ga 4s": {"electrons_per_atom": 0.5, "centre_eV": -7.34, "lower_mark_eV": -9.0, "upper_mark_eV": -5.5}, "Ga 4p": {"electrons_per_atom": 0.8, "centre_eV": -4.97, "lower_mark_eV": -6.1, "upper_mark_eV": -3.4}, "O 2p": {"electrons_per_atom": 5.2, "centre_eV": -3.65, "lower_mark_eV": -5.7, "upper_mark_eV": -2.0}}, "shares_within_0.3_eV_of_the_valence_band_top_percent": {"Fe 3d": 77, "O 2p": 18, "Sr 4d": 1, "Y 4d": 1, "the rest": 3}, "shares_within_0.3_eV_of_the_conduction_band_bottom_percent": {"Fe 3d": 11, "Ga 4s": 11, "O 2p": 10, "Y 4d": 4, "Sr 4d": 1, "Ga 4p": 1, "the rest": 62}, "shares_of_the_highest_filled_state_percent": {"Fe 3d": 72, "O 2p": 23, "Sr 4d": 2, "Y 4d": 1, "the rest": 3}, "shares_of_the_lowest_empty_state_percent": {"Ga 4s": 11, "Fe 3d": 10, "O 2p": 7, "Y 4d": 3, "the rest": 69}}, "ground_state": {"method": "r²SCAN+U", "program": "our DFT code", "energy_above_hull_meV_per_atom": 59, "magnetic_order": "antiferromagnetic"}, "notes_on_the_results": {"notes": ["The rest of the states lies in shells that aren't named, such as most elements' outer s, or in no orbital, as between the atoms. At the conduction-band bottom it is so large that the named shells are a poor description. Most metals' empty p shells aren't projected on, so their neighbours' counts and shares take in part of that weight.", "The remaining notes are on the crystal's structure and ground state.", "The crystal's relaxation moved far from the starting structure.", "The lowest calculated mixture of competing phases rests on the fitted energy of Fe, with which that metal's compounds are usually off by 0.1 eV for each of its atoms, and seldom by over 0.3. Alloys and other metal-rich compounds of Fe are left out in r²SCAN+U, and one of them might lower the mixture.", "The electrons with a U may settle in several states, and this is the lowest that a search found in this cell."]}, "run_times": {"this_property": ["Our DFT code, r²SCAN+U single point with density of states, 2 runs (52 atoms, 75 k-points, 300-point k-mesh for the density of states, spin-polarised): 21 min each on 16 vCPUs (AMD EPYC).", "Of these, the runs added for the analysis of the shells (methods run: r²SCAN+U) used 5.6 vCPU-hours.", "Of these, the runs added for the analysis of the band edges (methods run: r²SCAN+U) used 5.7 vCPU-hours.", "A calculation may also rest on runs that weren't added for it."]}}